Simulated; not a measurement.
{"formula": "Sm5Ge3C", "space_group": "P6_3/mcm", "property": "orbital make-up of the electronic states", "method": {"name": "r²SCAN, with Löwdin's projections of the states", "program": "our DFT code", "known_error": "In our tests on 61 crystals, our DFT code and VASP agreed within 0.05 eV on a centre and 1 point on a share nine times in ten, but another choice of orbitals often changes a share by 10 to 60% of itself, and typically moves a centre by 0.1 eV, or by 0.3 for an early metal's d and 0.7 for a metal's p."}, "notes": ["Our DFT code projects the states on free atoms' orbitals, made orthogonal by Löwdin's method, and our own script averages over energy, so counts and shares are approximate.", "A shell's centre is the mean energy of the middle 80% of its filled states, over all its element's atoms, and its marks are the means around their 10% and 90% points. Its count includes its share of the bonds, so a formally empty shell has one too.", "Energies are from the Fermi level, and states are counted down to −17 eV. A shell may have gaps between its marks, so its centre is a mean and needn't be a level. Weight in a distant band can pull a mark far out, and the centre too.", "Densities of states are of both spins, and are converged to about 5%, except beside narrow peaks and in dips. Those at the Fermi level are averaged over about 0.1 eV, so beside a steep edge they take in its tail.", "The rest of the states lies in shells that aren't named, such as most elements' outer s, or in no orbital, as between the atoms. Most metals' empty p shells aren't projected on, so their neighbours' counts and shares take in part of that weight.", "The d shell of Sm is wide enough to take in part of the neighbours' states, so its weight in the filled states and at the Fermi level can be too high.", "The remaining notes are on the crystal's structure and ground state.", "Sm is calculated as trivalent, with its 4f electrons held in the core, so their moment and levels are left out. Its PAW file is pslibrary's, regenerated with an added f projector that was set by agreement with VASP."], "structure": {"cell": {"a": 8.674, "c": 6.694}, "sites": [["Sm", "4d", "1/3", "2/3", 0], ["Sm", "6g", 0.2213, 0, 0.25], ["Ge", "6g", 0.5887, 0, 0.25], ["C", "2b", 0, 0, 0]], "relaxed_in": "r²SCAN", "starting_structure": "a calculated one from the Materials Project"}, "values": {"filled_shells": {"Sm 5d": {"electrons_per_atom": 2.0, "centre_eV": null, "lower_mark_eV": null, "upper_mark_eV": -0.3}, "Ge 4s": {"electrons_per_atom": 1.4, "centre_eV": -7.77, "lower_mark_eV": -8.3, "upper_mark_eV": -6.4}, "Ge 4p": {"electrons_per_atom": 3.1, "centre_eV": -1.52, "lower_mark_eV": -2.9, "upper_mark_eV": -0.4}, "C 2p": {"electrons_per_atom": 3.2, "centre_eV": -1.49, "lower_mark_eV": -2.7, "upper_mark_eV": -0.5}}, "states_at_the_fermi_level_per_eV_per_atom": 0.86, "mean_states_per_eV_per_atom_in_ranges_from_the_fermi_level": {"−1.5 to 0 eV": 0.83, "−0.3 to 0 eV": 0.77, "0 to 0.3 eV": 0.38, "0 to 1.5 eV": 0.47}, "shares_at_the_fermi_level_percent": {"Sm 5d": 52, "Ge 4p": 32, "C 2p": 12, "the rest": 3}, "states_at_the_fermi_level_per_eV_per_atom_of_its_element": {"Sm 5d": 0.81, "Ge 4s": 0.007, "Ge 4p": 0.84, "C 2p": 0.9}}, "ground_state": {"method": "r²SCAN", "program": "our DFT code", "energy_above_hull_meV_per_atom": 63, "magnetic_order_without_4f_moments": "none"}, "notes_on_the_results": {"notes": ["Part of Sm 5d lies far down, among the s bands, which pull its lower mark down to −6.9 eV, and can pull its centre too, which comes out at −1.97 eV, so neither is given as a value.", "Within 1.5 eV of the Fermi level the density of states, per eV and atom and averaged over about 0.1 eV, is highest (1.42) at the lower end of that range. Within 1.5 eV of the Fermi level it is lowest (0.13) at +0.25 eV."]}, "run_times": {"this_property": ["Our DFT code, r²SCAN single point with density of states (18 atoms, 150 k-points, 810-point k-mesh for the density of states): 40 s on 16 vCPUs (AMD EPYC)."]}}